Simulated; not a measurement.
{"formula": "FeRuP4", "space_group": "P2/m", "property": "refractive index and optical absorption", "method": {"name": "r²SCAN by independent particles, moved to HSE06's gap, without excitons, local fields, phonons or spin–orbit coupling", "program": "our DFT code"}, "notes": ["The onsets share the error of HSE06's gap. In our tests on eight compounds of Cr, Fe, Co or Ni without moments, HSE06's gap was always wider than the measured one, by 0.5 to 2.3 eV, about as much as it lay above plain r²SCAN's.", "Coordinates of k are in the reciprocal axes of the conventional cell.", "The remaining notes are on the crystal's structure and ground state.", "r²SCAN puts the magnetic metals Cr, Fe and Co too low in energy beside many of their compounds, so one that has been made can seem unstable, most of all where that element is among its competing phases."], "caution": "Some of these results are doubtful; see the notes after them.", "structure": {"cell": {"a": 5.023, "b": 2.82, "c": 5.771, "beta": 90.04}, "sites": [["Fe", "1a", 0, 0, 0], ["Ru", "1h", 0.5, 0.5, 0.5], ["P", "2m", 0.1584, 0, 0.6349], ["P", "2n", 0.3247, 0.5, 0.1221]], "relaxed_in": "r²SCAN", "starting_structure": "a calculated one from the Open Quantum Materials Database"}, "values": {"refractive_index_at_long_wavelengths": 3.89, "electronic_permittivity": 15.2, "refractive_index_at_589_nm": 4.33, "refractive_index_at_589_nm_by_polarisation": {"along b": 3.99, "at 7° from c": 4.43, "nearly perpendicular to the bc plane": 4.59}, "birefringence_at_long_wavelengths": 0.295, "birefringence_at_589_nm": 0.602, "abbe_number": null, "onset_of_direct_absorption_at_1_per_μm_eV": 1.78, "onset_above_band_gap_eV": 0.65, "onset_of_direct_absorption_at_10_per_μm_eV": 1.92, "direct_absorption_at_589_nm_per_μm": 9.4, "efficiency_of_an_ideal_solar_cell_0.5_μm_thick_by_direct_absorption_percent": 15.3}, "ground_state": {"method": "r²SCAN", "program": "our DFT code", "energy_above_hull_meV_per_atom": 22, "magnetic_order": "none"}, "repeats": [{"of": "an absorption spectrum", "report": ["Where the record gives no value, any figure that this repeat has for it isn't a value either.", "Optical spectrum by independent particles, in VASP with r²SCAN, on the structure that r²SCAN relaxed in our DFT code, without excitons, local fields, phonons or spin–orbit coupling. It takes from our DFT code what the highest bands add to ε₁. VASP's own direct gap at our DFT code's k-point is 0.85 eV, against 0.84 in our DFT code. VASP's spectrum is moved to the first run's gaps in HSE06, which weren't repeated here. VASP's usual k-meshes left some of the spectrum's values unsettled, so they are all from a denser run.", "It gives: Kane energy of the transition across the least direct gap, 0.00 eV; photon energy at which absorption reaches 1 per μm, 1.80 eV; height of the onset of absorption above the band gap, 0.68 eV; absorption coefficient at 589 nm, 9.75 per μm; spread of the onset of absorption between polarisations, 0.10 eV; refractive index at 589 nm, 4.34; birefringence at 589 nm, 0.574; electronic permittivity by independent particles, 15.16; long-wave birefringence by independent particles, 0.292; limiting solar efficiency of a film 500 nm thick, 14.8%."]}], "notes_on_the_results": {"notes": ["The shift to HSE06's gap, of 0.88 eV, is probably set by d or f levels. It would then be false for the other transitions, and this spectrum far from the real one.", "Every transition is moved up by 0.88 eV, which makes the least direct gap 1.72 eV, as in HSE06. The band gap in HSE06 is 1.13 eV, and without phonons nothing is absorbed between the two.", "The transition across r²SCAN's least direct gap, at the zone-boundary point k = (0.5, 0.5, −0.5), is forbidden or nearly so: its Kane energy 2|p|²/m is under 0.01 eV. The first transition at that point whose mean Kane energy is 1 eV or more lies 2.31 eV higher.", "Some polarisation reaches 1 per μm at 1.77 eV, and at 1.88 eV all of them do, a spread of 0.11 eV. The first polarisation lies along b and the last along a, 90° apart.", "Up to 9 eV, the mean ε₂, smoothed, has a peak of 26 at 5.0 eV.", "Light of 589 nm lies above the direct gap, so the index there is the real part of a complex one, which we haven't tested and which can change fast with the wavelength. The mean index doesn't rise from 656 nm to 486, where it is 4.67 and 4.49, so it has no Abbe number.", "Sunlight (AM1.5G) offers 43.4 mA/cm² above the band gap of 1.13 eV, of which a film 500 nm thick on a mirror, with no reflection at its front, absorbs 20.4 by direct transitions. With only the radiative loss of a perfect absorber with that gap, a film's efficiency would be 15.3%. With so indirect a gap a real film also absorbs with a phonon's help, as silicon does, and could be far more efficient. That is as uncertain as the absorption near the edge.", "The shift exceeds the gap that it corrects, so the strength of the absorption near the edge is uncertain.", "If this gap lies between the filled and the empty d levels of Fe, HSE06 may overstate it, since in pyrite it sets such levels over 1 eV farther apart than GW does (Zhang and Jiang, 2021, Front. Chem. 9, 747972). The onsets would then be too high, and the index too low.", "The remaining notes are on the crystal's structure and ground state.", "In r²SCAN, a gap as narrow as this crystal's is often half the real one, or less."], "on_the_method": {"known_error": "In our test on pyrite, in which so large a shift was set by d levels, this method put the edge of absorption over 1 eV too high."}}, "run_times": {"this_property": ["Our DFT code, HSE06 single point with band energies (6 atoms, 200 k-points, bands at 10 k-points): 22 s on 16 vCPUs (AMD EPYC).", "Our DFT code, r²SCAN single point with independent-particle optics, 2 runs (6 atoms, 360 k-points): 13 s (1 k-point for the optics, 19 empty bands) and 2.2 min (29 empty bands) on 4 vCPUs (AMD EPYC).", "Together these used 16 vCPU-minutes."]}}